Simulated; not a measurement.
{"formula": "ZnInGeAs3", "space_group": "Cm", "property": "point defect", "of": {"defect": "In vacancy"}, "method": {"name": "r²SCAN+rVV10 supercell at one k-point, searched from several starting structures in PBEsol, corrected for its size, and set against HSE06's band edges", "program": "VASP 6.6.1, with our DFT code for the band edges and the permittivity, and pydefect 0.10.1 for the correction", "known_error": "This sort of defect wasn't checked systematically, but donors' levels deeper than 0.1 eV were 0.4 eV from measured ones on average, and anion vacancies' 0.6 eV; formation energies were 0.5 eV off for Schottky and Frenkel pairs, nearly all in halides, and a like calculation of neutral oxygen vacancies was 0.8 eV off; those tests had no host whose gap r²SCAN closes."}, "notes": ["At a charge of −1 or above, the vacancy's holes can bond the anions around it in many ways. So further starting structures brought those anions together, or moved one towards the empty site. The most promising new structures, if any, were also relaxed in r²SCAN+rVV10, and count where it finds them clearly lower. A still lower one isn't ruled out."], "caution": "Some of these results are doubtful; see the notes after them.", "structure": {"cell": {"a": 13.531, "b": 4.082, "c": 5.804, "beta": 115.29}, "sites": [["Zn", "2a", 0, 0, 0], ["In", "2a", 0.3321, 0, 0.3172], ["Ge", "2a", 0.662, 0, 0.6373], ["As", "2a", 0.1545, 0, 0.8793], ["As", "2a", 0.5065, 0, 0.229], ["As", "2a", 0.8328, 0, 0.5982]], "relaxed_in": "r²SCAN+rVV10", "starting_structure": "a calculated one from the Alexandria database"}, "values": {"host_band_gap_eV": 0.3, "stable_charges": [1, -1], "further_charges_may_be_stable": true, "transition_levels": [{"charges": "+1/-1", "above_valence_band_eV": 0.12, "below_conduction_band_eV": 0.18}], "formation_energy_with_fermi_level_at_valence_band_top_eV": {"+1": 1.9, "-1": 2.14, "-2": 2.95, "-3": 3.38}, "formation_energy_with_fermi_level_in_mid_gap_eV": 1.99, "growth_for_these_energies": {"favours_the_defect": "most", "chemical_potentials_from_elements_at_0_K_eV": {"In": -0.72}, "in_equilibrium_with": ["the phases into which the crystal would decompose, in its place", "elemental As", "solid InAs from the Materials Project"]}, "opposite_growth": {"chemical_potentials_from_elements_at_0_K_eV": {"In": -0.32}, "in_equilibrium_with": ["the phases into which the crystal would decompose, in its place", "elemental Ge", "solid InAs from the Materials Project", "solid ZnGeAs₂ from the Materials Project", "solid Zn₃As₂ from the Materials Project"], "adds_to_formation_energy_eV": 0.4}}, "ground_state": {"method": "r²SCAN+rVV10", "program": "our DFT code", "energy_above_hull_meV_per_atom": 26, "magnetic_order": "none"}, "notes_on_the_results": {"notes": ["Charges from +1 to −3 were calculated, in a supercell of 48 atoms whose images lie 10.0 Å apart. There, at one mean-value k-point, away from Γ, VASP relaxed 30 defect structures with PBEsol, and then, with r²SCAN+rVV10, the best at each charge that the defect held. A relaxation stops, often at its first step in the second functional, once it is predicted to gain under 4 meV more in the first or 8 meV in the second, and that gain is counted. One that runs out of steps may have up to 50 meV left. The size correction (after Kumagai and Oba) uses a static permittivity of 14.4 to 15.1 by axis, from our DFT code's perturbation theory with r²SCAN. That functional gives this crystal next to no gap, so the permittivity is a rough one, from a coarse k-mesh that avoids the points of high symmetry.", "Aligned by the mean electrostatic potential, HSE06's valence-band top lies 0.17 eV below r²SCAN+rVV10's, and its conduction-band bottom 0.14 eV above r²SCAN+rVV10's, whose gap is 0.00 eV with the supercell's settings. Since its bands meet or nearly do, r²SCAN+rVV10's edges needn't be the same states as HSE06's, so whatever rests on them is rough. Unless it is said below, a deep level stays put while those edges move, so its depth changes by that edge's shift.", "The level (+1/−1) takes more than one electron at once, but there the charge 0 lies 0.07 eV higher by a hydrogen-like estimate, so near that a negative U isn't shown.", "At a charge of −1, one As atom nearby moves 2.5 Å, into the empty site, and then has 3 As at 2.50 Å. At a charge of +1, one As atom nearby moves 2.5 Å, into the empty site, and then has 3 As at 2.49 to 2.55 Å.", "At a charge of −3 it or the atoms near it can rearrange, but the best such structure that was found misses being stable by 0.63 eV where it comes nearest: its 4 nearest As (at first 2.61 to 2.65 Å away) move about 0.4 Å inwards.", "These energies put the crystal 26 meV per atom above its competing phases of other formulas, which is within the functional's error, so it is taken as level with them, which narrows the chemical potentials' range or fixes them.", "The size correction reaches 1.8 eV, so the energy at a charge of −3 is less sure. At a charge of −1 and +1 it has in effect become As on In's site beside a vacancy of As. No barrier to that change was calculated, so a plain vacancy may persist, with other levels. Only the nearest neighbours are listed, so longer bonds may be left out.", "The remaining notes are on the crystal's structure and ground state.", "The ground state's bands, in r²SCAN+rVV10, touch or overlap only slightly, and that functional can close a real gap."]}, "run_times": {"this_property": ["Our DFT code, r²SCAN single point, 2 runs (6 atoms): 9 s (64 k-points) and 33 s (576 k-points) on 4 vCPUs.", "Our DFT code, r²SCAN single point with band energies, 2 runs (6 atoms, 320 k-points): 16 s (bands at 414 k-points) and 26 s (bands at 1,353 k-points) on 16 vCPUs (AMD EPYC).", "Our DFT code, r²SCAN single point with band energies, 2 runs (6 atoms): 9 s (135 k-points, bands at 4 k-points) and 12 s (320 k-points, bands at 15 k-points) on 4 vCPUs (AMD EPYC).", "Our DFT code, HSE06 single point with band energies, 4 runs (6 atoms, 135 k-points): from 96 s (bands at 4 k-points) to 2.7 min (bands at 6 k-points) on 16 vCPUs (AMD EPYC), summing to 9.1 min.", "Our DFT code, r²SCAN DFPT permittivity and Born charges with their ground state (6 atoms, 72 k-points): 81 s on 16 vCPUs (AMD EPYC).", "Our DFT code, r²SCAN DFPT Γ-point phonons with their ground state (6 atoms, 72 k-points): 6.0 min on 16 vCPUs (AMD EPYC).", "pydefect, finite-size charge corrections, 33 runs: 2 s each on 4 vCPUs (AMD EPYC), summing to 66 s.", "Its runs, timed or not, include those on the perfect crystal, and any on an element, but not those behind its hull of competing phases."]}}